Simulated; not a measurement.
{"formula": "DyP5", "space_group": "P2_1/m", "property": "band gap", "method": {"name": "HSE06, without phonons or spin–orbit coupling", "program": "our DFT code", "known_error": "In our tests on six semiconductors with 4f electrons in the core, HSE06's gap was narrower than the measured one, mostly an edge of absorption, by 0.35 eV on average and by up to 0.6."}, "notes": ["HSE06's band edges were sought on its k-mesh, at points where the ground state's bands lie at or near their edges, and where its own levels pointed to a narrower gap. So a place that symmetry doesn't fix is usually taken from those bands, and is only rough.", "Real 4f levels can lie within the gap, and absorb light below it.", "Coordinates of k are in the reciprocal axes of the conventional cell.", "The remaining notes are on the crystal's structure and ground state.", "Dy is calculated as trivalent, with its 4f electrons held in the core, so their moment and levels are left out. Its PAW file is pslibrary's, regenerated with an added f projector that was set by agreement with VASP."], "structure": {"cell": {"a": 4.958, "b": 9.404, "c": 5.356, "beta": 102.34}, "sites": [["Dy", "2e", 0.0034, 0.25, 0.3476], ["P", "2e", 0.2795, 0.25, 0.8942], ["P", "4f", 0.2875, 0.529, 0.4035], ["P", "4f", 0.3845, 0.5921, 0.045]], "relaxed_in": "r²SCAN", "starting_structure": "a calculated one from the Materials Project"}, "values": {"band_gap_eV": 0.66, "gap_type": "indirect", "valence_top_at": "zone-boundary point k = (0.5, 0, 0)", "conduction_bottom_at": "near k = (0, 0.08, 0.5)", "least_direct_gap_eV": 1.36, "least_direct_gap_at": "near k = (0, 0.08, 0.5)"}, "ground_state": {"method": "r²SCAN", "program": "our DFT code", "energy_above_hull_meV_per_atom": 0, "band_gap_eV": 0.3, "magnetic_order_without_4f_moments": "none"}, "run_times": {"this_property": ["Our DFT code, HSE06 single point with band energies (12 atoms, 72 k-points, bands at 4 k-points): 3.0 min on 16 vCPUs (AMD EPYC)."]}}